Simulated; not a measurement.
{"formula": "TlYMgBr6", "space_group": "P-31c", "property": "refractive index and optical absorption", "method": {"name": "r²SCAN+rVV10 by independent particles, moved to HSE06's gap, without excitons, local fields, phonons or spin–orbit coupling", "program": "dft", "known_error": "In our tests on 54 crystals with direct gaps over 1.2 eV, it missed the refractive index measured below the gap by 3% on average, while Abbe numbers were about a quarter too high, and absorption near the edge was often only half the measured."}, "notes": ["If p, d or f levels of Tl form a band edge, spin–orbit coupling mixes them, which can brighten a weak or forbidden transition, though not one that parity forbids, and can shrink the spread between polarisations.", "The onsets share the error of HSE06's gap. In our tests on ten halides of Tl or Pb, HSE06 without spin–orbit coupling missed the measured gap by 0.3 eV on average, either way.", "In our tests on five halides of Tl or Pb, HSE06's gap with the coupling was 0.4 to 1.0 eV narrower than the measured one.", "The remaining notes are on the crystal's structure and ground state.", "The gap of a halide in r²SCAN+rVV10 is typically 25 to 35% too narrow, by our tests.", "With spin–orbit coupling a gap in r²SCAN+rVV10 is usually too narrow, so it needn't be nearer the real one than the gap without."], "caution": "Some of these results are doubtful; see the notes after them.", "values": {"refractive_index_at_long_wavelengths": 1.89, "electronic_permittivity": 3.57, "refractive_index_at_589_nm": 1.94, "birefringence_at_long_wavelengths": 0.004, "birefringence_at_589_nm": 0.004, "abbe_number": 24, "onset_of_direct_absorption_at_1_per_μm_eV": 4.8, "onset_above_band_gap_eV": 0.32, "onset_of_direct_absorption_at_10_per_μm_eV": 4.94, "direct_absorption_at_589_nm_per_μm": 0, "efficiency_of_an_ideal_solar_cell_0.5_μm_thick_by_direct_absorption_percent": 0.0}, "structure": {"cell": {"a": 7.089, "c": 13.919}, "sites": [["Tl", "2b", 0, 0, 0], ["Y", "2c", "1/3", "2/3", 0.25], ["Mg", "2d", "2/3", "1/3", 0.25], ["Br", "12i", 0.0122, 0.3797, 0.6365]], "relaxed_in": "r²SCAN+rVV10", "starting_structure": "a calculated one from the Alexandria database"}, "ground_state": {"method": "r²SCAN+rVV10", "program": "dft", "energy_above_hull_meV_per_atom": 35, "magnetic_order": "none"}, "notes_on_the_results": {"notes": ["Every transition is moved up by 0.55 eV, which makes the least direct gap 4.48 eV, as in HSE06. That is also its band gap.", "The transition across r²SCAN+rVV10's least direct gap, at Γ, is weak: its Kane energy 2|p|²/m is 0.18 eV, as a mean over polarisations (0.00 across c and 0.54 along c). The first transition at that point whose mean Kane energy is 1 eV or more lies 0.87 eV higher.", "Direct absorption that is under 1 per μm, but can still matter in a thick piece, begins at the least direct gap of 4.48 eV.", "Some polarisation reaches 1 per μm at 4.78 eV, and at 4.88 eV all of them do, a spread of 0.10 eV. By axis, it is first reached at 4.78 eV across c and 4.88 eV along c.", "Up to 11 eV, the mean ε₂, smoothed by 0.1 eV, has peaks of 2.2 at 5.1 eV, 6.0 at 6.0 eV and 4.2 at 9.9 eV.", "Spin–orbit coupling, which is left out, narrows the least direct gap by 0.18 eV, and may move the onsets by as much."]}, "run_times": {"this_property": ["HSE06 single point with band energies (18 atoms, 12 k-points, bands at 4 k-points): 41 s on 16 vCPUs (Intel Xeon).", "r²SCAN+rVV10 single point with independent-particle optics (18 atoms, 32 k-points, 190 bands, k·p interpolation between the k-points): 1.8 min on 4 vCPUs (Intel Xeon).", "r²SCAN+rVV10 single point with independent-particle optics (18 atoms, 32 k-points, 1 k-point for the optics, 59 empty bands): 46 s on 4 vCPUs (Intel Xeon).", "Together these used 21 vCPU-minutes."]}}